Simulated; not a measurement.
{"material": "amorphous SiO₂/largely crystalline HfO₂ with an oxide layer of 75% Dy and 25% Sn", "family": "dipole layers between amorphous silica and largely crystalline hafnia", "design": {"dopant": "Dy", "codopant": "Sn", "share": 25}, "added_cations_1e14_per_cm2": {"Dy": 5.44, "Sn": 1.81}, "method": "Learned potentials made this structure. NEP89 quenched the two films, and PET-MAD relaxed them, and then, with every mass set to 25 u, melted the middle of the stack at 5000 K, held it at 3200 K for 4.5 ps, cooled it to 1400 K in 9 ps and then to 100 K, and relaxed it. r²SCAN in our DFT code at 500 eV (PAW, Γ point, dipole correction) then relaxed it for up to 12 steps, towards 0.12 eV/Å. Atoms tagged 0 stayed where the potentials put them, and those tagged 2 moved as one body. The undoped stacks' and crystalline oxides' values were calculated beforehand in our DFT code, with the same PAW files. A threshold shift is the vacuum step of a blank, which is the same stack with a layer of HfO₂, less this stack's. The learned potential is poor for open 4f shells, so it melted Y in place of Dy, and only the DFT relaxation tells the two apart. There Dy is trivalent, with its 4f electrons held in the core, so their levels are left out of the gap.", "check_against_measurements": "This method missed its check: for six elements, differences between mean shifts were 0.32 V off, where 0.25 was allowed and predicting no change gives 0.44. That supports a large change's direction, and not its size. The other quantities are unchecked. Measured with Dy alone, in other stacks: about −0.25 V from a 1 nm cap, of which an unknown share reached the interface (Van Elshocht et al., Journal of Vacuum Science and Technology B 27, 209, 2009). No measured shift was compared for Sn.", "limits": "There is no silicon channel, gate metal or fixed charge, and the layer was put at the interface by hand. The potentials have no explicit long-range electrostatics. PET-MAD's energies favour large dipoles more than r²SCAN's do, so it probably exaggerates differences between layers. The slab's free faces can set its gap. The melt's height is fixed by an assumed volume for each oxide, which the added thickness mostly repeats.", "note": "This is one small glass. Its step scatters from glass to glass by 0.6 to 1.2 V, depending on the layer, so only the mean of many is a prediction. A state's shares are as our DFT code divides it among the atoms, and another division would give other shares.", "caution": "Some of these results are doubtful; see the notes after them.", "zero_of_the_shifts": "The blank only adds HfO₂ to HfO₂, which should shift nothing, yet its vacuum step lies 0.26 ± 0.05 V from that of the stack with no layer, for an unknown cause. So the zero of these shifts is unsure by about that much, and those from the blank were mostly more negative than the measured ones. This layer's mean shift is negative from the blank and positive from the stack with no layer, so the calculation doesn't show which way it moves a threshold.", "threshold_shift_of_all_cells_V": {"mean": -0.245, "standard_error": 0.073, "cells": 123, "mean_from_the_stack_with_no_layer": 0.01}, "r2SCAN": {"vacuum_step_hafnia_less_silica_eV": -0.872, "slab_gap_eV": 3.56, "highest_filled_state_shares": {"O": 0.94, "Si": 0.0, "Hf": 0.0, "Sn": 0.0, "Dy": 0.06}, "lowest_empty_state_shares": {"O": 0.61, "Si": 0.05, "Hf": 0.02, "Sn": 0.23, "Dy": 0.08}, "threshold_shift_V": -0.543, "largest_force_left_eV_per_angstrom": 0.067, "dopants": {"Dy": {"effective_coordination_number": 4.81, "oxygen_bond_angstrom": 2.236, "share_of_its_oxygens_on_Si": 0.36, "share_of_its_oxygens_on_Hf": 0.55}, "Sn": {"effective_coordination_number": 5.34, "oxygen_bond_angstrom": 2.033, "share_of_its_oxygens_on_Si": 0.64, "share_of_its_oxygens_on_Hf": 0.27}}, "Si_O_Si_bridges": 43, "oxygens_on_one_Si": 10, "O_O_bonds": 0}, "structure_from_the_learned_potentials": {"cell_angstrom": [10.5, 10.5, 29.0], "elements": "O O O O O Si Si O Si Si Si O Si Si O O O Si O Si Si O O Si Si Si O O O O O Si O O O O O O O O Si O O O Si O O O O O O O O Si O O O Si Si O Si Si Si O Si O Si O O O O O Hf O O O Hf O Hf O O O O O O O Hf O O O Hf Hf O O O O Hf O O O O O O Hf Hf O Hf O Hf O O Hf O O Hf Hf O O Hf O Hf O Hf O Hf O Hf O O Hf O Hf O O Hf O O O O O O O Hf Hf O O Sn O O Dy Dy O Dy Dy Dy O O O Sn O O O O Dy O", "tags": "101011000000111100101101001100010011001110100001010111001011010010110110211222221212112212212221212111111112222111222112211211122212121221211211111111111111111111111", "positions_angstrom": [[9.297, 7.385, 10.194], [6.463, 9.793, 5.132], [8.433, 5.762, 12.171], [7.145, 3.904, 5.512], [6.01, 7.902, 14.026], [9.428, 0.698, 8.942], [5.062, 9.721, 5.97], [4.737, 3.018, 6.056], [2.286, 0.317, 6.049], [1.471, 7.931, 7.318], [6.609, 5.971, 8.405], [3.157, 4.156, 7.786], [2.197, 6.093, 13.884], [8.524, 5.998, 10.572], [1.147, 8.085, 8.864], [6.943, 3.505, 12.614], [5.326, 6.929, 8.03], [5.747, 4.28, 6.247], [2.78, 6.341, 12.379], [3.699, 2.698, 7.245], [0.085, 8.38, 10.041], [4.911, 2.882, 11.116], [3.79, 0.089, 5.413], [5.335, 3.14, 12.686], [8.681, 3.822, 6.08], [6.807, 9.943, 8.399], [10.05, 9.915, 9.781], [3.704, 8.182, 10.594], [4.597, 8.189, 5.86], [6.177, 4.528, 7.798], [0.676, 4.201, 8.424], [4.004, 2.05, 10.033], [8.748, 3.639, 7.7], [8.982, 10.395, 5.192], [9.809, 0.774, 14.35], [6.999, 6.012, 9.971], [1.889, 9.407, 6.761], [8.011, 6.479, 7.684], [9.83, 2.129, 9.608], [7.79, 0.608, 8.978], [2.191, 4.325, 9.098], [4.516, 2.015, 8.464], [4.732, 4.456, 13.544], [9.978, 0.842, 7.409], [9.97, 1.032, 5.793], [5.452, 10.163, 7.509], [8.366, 7.775, 5.37], [2.598, 2.974, 9.991], [2.732, 6.909, 7.066], [1.113, 7.933, 11.237], [0.962, 0.732, 5.185], [9.106, 9.296, 16.436], [3.966, 0.433, 10.407], [2.512, 7.08, 10.949], [9.45, 2.54, 5.433], [2.49, 1.681, 6.923], [7.375, 5.42, 14.441], [7.912, 9.303, 5.71], [4.745, 9.486, 10.663], [6.061, 9.271, 9.692], [9.066, 6.73, 6.424], [8.046, 4.552, 13.199], [4.341, 6.862, 6.721], [4.889, 5.607, 5.816], [5.415, 9.378, 13.704], [9.337, 5.275, 5.742], [9.759, 3.621, 8.953], [5.457, 9.568, 12.107], [0.046, 7.358, 6.754], [2.392, 5.765, 9.902], [9.271, 4.668, 10.068], [7.828, 9.237, 7.344], [9.483, 9.404, 22.328], [1.423, 6.04, 19.63], [3.99, 2.662, 20.192], [0.096, 0.654, 22.049], [6.815, 7.654, 23.419], [5.663, 2.404, 23.859], [4.224, 2.402, 22.339], [2.855, 9.395, 23.801], [9.204, 9.477, 20.128], [0.411, 5.904, 23.864], [3.85, 0.779, 18.506], [5.664, 5.907, 23.859], [3.802, 4.163, 18.042], [6.636, 2.356, 19.994], [6.816, 4.154, 23.424], [2.854, 5.899, 23.812], [3.944, 9.305, 20.153], [0.097, 4.152, 22.052], [9.48, 2.404, 22.331], [2.659, 7.62, 19.754], [2.818, 0.652, 21.854], [5.344, 4.152, 22.043], [2.855, 2.394, 23.818], [9.281, 7.568, 18.419], [9.482, 5.904, 22.327], [1.062, 4.067, 18.091], [0.412, 2.401, 23.868], [9.193, 5.796, 20.226], [6.265, 10.446, 14.623], [9.206, 2.369, 20.182], [0.97, 8.214, 17.004], [5.19, 2.373, 18.49], [10.271, 5.741, 18.464], [3.712, 7.532, 18.008], [10.243, 9.465, 18.233], [5.345, 7.65, 22.033], [4.226, 5.9, 22.338], [2.821, 7.64, 21.853], [8.102, 2.408, 23.796], [7.757, 7.683, 19.736], [1.002, 0.663, 18.11], [3.972, 5.877, 20.116], [1.564, 7.649, 23.438], [1.562, 4.149, 23.444], [8.071, 4.154, 21.84], [5.438, 5.489, 16.317], [5.253, 5.905, 18.363], [8.071, 0.658, 21.839], [6.812, 0.655, 23.422], [6.662, 5.91, 19.9], [2.355, 0.571, 19.72], [8.102, 9.405, 23.789], [2.536, 4.119, 19.661], [1.419, 2.38, 19.935], [7.756, 0.628, 19.746], [2.819, 4.142, 21.86], [0.412, 9.402, 23.866], [4.228, 9.4, 22.33], [8.992, 0.706, 18.158], [1.564, 0.65, 23.44], [1.395, 9.19, 19.625], [0.099, 7.655, 22.044], [7.692, 4.12, 19.837], [5.664, 9.404, 23.852], [8.103, 5.908, 23.791], [9.557, 2.544, 16.42], [8.073, 7.652, 21.837], [6.661, 9.413, 19.982], [6.453, 4.098, 18.147], [5.342, 0.654, 22.037], [10.37, 2.364, 18.452], [5.161, 9.48, 18.453], [2.587, 1.953, 15.362], [1.248, 7.322, 14.341], [5.488, 6.1, 14.451], [5.144, 2.394, 16.348], [3.841, 9.611, 14.164], [8.301, 0.595, 15.762], [9.958, 7.61, 15.502], [6.37, 0.629, 18.112], [0.41, 2.492, 14.675], [8.139, 4.259, 16.291], [3.55, 3.925, 15.767], [9.209, 3.815, 13.996], [3.497, 6.423, 14.908], [9.014, 4.121, 18.345], [4.355, 0.884, 15.246], [4.362, 9.78, 16.596], [1.787, 4.596, 14.335], [6.294, 7.701, 18.17], [4.784, 1.908, 13.52], [2.877, 8.325, 15.965], [9.638, 5.755, 16.467]]}, "structure_after_r2SCAN": {"cell_angstrom": [10.5, 10.5, 29.0], "elements": "O O O O O Si Si O Si Si Si O Si Si O O O Si O Si Si O O Si Si Si O O O O O Si O O O O O O O O Si O O O Si O O O O O O O O Si O O O Si Si O Si Si Si O Si O Si O O O O O Hf O O O Hf O Hf O O O O O O O Hf O O O Hf Hf O O O O Hf O O O O O O Hf Hf O Hf O Hf O O Hf O O Hf Hf O O Hf O Hf O Hf O Hf O Hf O O Hf O Hf O O Hf O O O O O O O Hf Hf O O Sn O O Dy Dy O Dy Dy Dy O O O Sn O O O O Dy O", "tags": "101011000000111100101101001100010011001110100001010111001011010010110110211222221212112212212221212111111112222111222112211211122212121221211211111111111111111111111", "positions_angstrom": [[9.297, 7.401, 10.176], [6.463, 9.793, 5.132], [8.449, 5.788, 12.157], [7.145, 3.904, 5.512], [5.881, 7.836, 13.898], [9.423, 0.71, 8.942], [5.062, 9.721, 5.97], [4.737, 3.018, 6.056], [2.286, 0.317, 6.049], [1.471, 7.931, 7.318], [6.609, 5.971, 8.405], [3.157, 4.156, 7.786], [2.1, 6.045, 13.814], [8.527, 6.017, 10.56], [1.148, 8.096, 8.859], [6.879, 3.56, 12.491], [5.326, 6.929, 8.03], [5.747, 4.28, 6.247], [2.748, 6.32, 12.34], [3.699, 2.698, 7.245], [0.085, 8.397, 10.035], [4.857, 2.854, 11.078], [3.79, 0.089, 5.413], [5.294, 3.124, 12.635], [8.681, 3.822, 6.08], [6.807, 9.943, 8.399], [10.051, 9.929, 9.771], [3.698, 8.159, 10.56], [4.597, 8.189, 5.86], [6.177, 4.528, 7.798], [0.676, 4.201, 8.424], [3.962, 2.019, 10.012], [8.748, 3.639, 7.7], [8.982, 10.395, 5.192], [9.692, 0.697, 14.263], [6.999, 6.018, 9.968], [1.889, 9.407, 6.761], [8.011, 6.479, 7.684], [9.826, 2.14, 9.612], [7.786, 0.616, 8.968], [2.186, 4.316, 9.091], [4.516, 2.015, 8.464], [4.65, 4.411, 13.487], [9.978, 0.842, 7.409], [9.97, 1.032, 5.793], [5.452, 10.163, 7.509], [8.366, 7.775, 5.37], [2.56, 2.945, 9.963], [2.732, 6.909, 7.066], [1.113, 7.948, 11.223], [0.962, 0.732, 5.185], [8.939, 9.234, 16.335], [3.921, 0.4, 10.357], [2.498, 7.075, 10.923], [9.45, 2.54, 5.433], [2.49, 1.681, 6.923], [7.27, 5.414, 14.362], [7.912, 9.303, 5.71], [4.727, 9.471, 10.627], [6.057, 9.256, 9.672], [9.066, 6.73, 6.424], [7.98, 4.567, 13.139], [4.341, 6.862, 6.721], [4.889, 5.607, 5.816], [5.325, 9.336, 13.643], [9.337, 5.275, 5.742], [9.758, 3.629, 8.952], [5.442, 9.585, 12.058], [0.046, 7.358, 6.754], [2.376, 5.761, 9.874], [9.272, 4.685, 10.056], [7.828, 9.237, 7.344], [9.27, 9.354, 22.221], [1.242, 5.998, 19.512], [3.792, 2.62, 20.08], [-0.117, 0.604, 21.942], [6.602, 7.604, 23.312], [5.45, 2.354, 23.752], [4.011, 2.352, 22.232], [2.642, 9.346, 23.694], [9.012, 9.436, 20.014], [0.198, 5.855, 23.758], [3.668, 0.728, 18.407], [5.451, 5.858, 23.752], [3.623, 4.128, 17.927], [6.445, 2.3, 19.909], [6.602, 4.105, 23.318], [2.641, 5.849, 23.706], [3.752, 9.255, 20.049], [-0.116, 4.103, 21.945], [9.268, 2.355, 22.224], [2.48, 7.573, 19.647], [2.605, 0.603, 21.747], [5.131, 4.102, 21.936], [2.642, 2.345, 23.71], [9.121, 7.52, 18.328], [9.269, 5.855, 22.22], [0.885, 4.016, 17.985], [0.199, 2.352, 23.761], [9.002, 5.736, 20.117], [6.172, 10.366, 14.596], [9.014, 2.317, 20.072], [0.802, 8.186, 16.872], [5.016, 2.324, 18.406], [10.088, 5.688, 18.37], [3.533, 7.486, 17.89], [10.063, 9.42, 18.126], [5.132, 7.601, 21.926], [4.013, 5.85, 22.231], [2.608, 7.59, 21.746], [7.889, 2.358, 23.69], [7.573, 7.639, 19.628], [0.828, 0.613, 18.002], [3.782, 5.83, 20.01], [1.35, 7.6, 23.331], [1.349, 4.099, 23.337], [7.858, 4.104, 21.733], [5.345, 5.422, 16.237], [5.08, 5.858, 18.273], [7.858, 0.608, 21.732], [6.599, 0.605, 23.315], [6.481, 5.865, 19.793], [2.172, 0.518, 19.611], [7.89, 9.355, 23.682], [2.351, 4.076, 19.548], [1.234, 2.331, 19.823], [7.574, 0.582, 19.639], [2.606, 4.092, 21.753], [0.2, 9.352, 23.759], [4.015, 9.351, 22.224], [8.812, 0.661, 18.033], [1.351, 0.6, 23.333], [1.211, 9.13, 19.501], [-0.114, 7.605, 21.937], [7.511, 4.063, 19.731], [5.451, 9.354, 23.745], [7.89, 5.858, 23.684], [9.432, 2.49, 16.306], [7.86, 7.602, 21.73], [6.471, 9.365, 19.883], [6.269, 4.04, 18.068], [5.129, 0.604, 21.93], [10.2, 2.313, 18.353], [4.986, 9.437, 18.36], [2.482, 1.912, 15.223], [1.128, 7.257, 14.252], [5.372, 6.059, 14.395], [5.006, 2.351, 16.268], [3.743, 9.578, 14.05], [8.171, 0.544, 15.666], [9.814, 7.558, 15.396], [6.188, 0.583, 18.024], [0.291, 2.411, 14.571], [8.003, 4.188, 16.187], [3.435, 3.88, 15.672], [9.101, 3.78, 13.943], [3.384, 6.368, 14.857], [8.839, 4.061, 18.231], [4.242, 0.842, 15.159], [4.207, 9.744, 16.494], [1.69, 4.544, 14.224], [6.122, 7.658, 18.065], [4.828, 1.865, 13.475], [2.728, 8.282, 15.868], [9.469, 5.719, 16.377]]}, "notes_on_the_results": {"known_limit": "Where our DFT code holds a lanthanide's 4f shell in the core, it uses pslibrary's PAW files with an added f projector. That projector was set by agreement with VASP, so a repeat in VASP isn't wholly independent. "}, "run_times": ["melt and quench of 2 cells with the learned potential PET-MAD, 64 runs (165 atoms): 2,145 to 5,283 s each on 4 vCPUs (AMD EPYC, Intel Xeon).", "r²SCAN relaxation in our DFT code, 126 runs (165 atoms): 118 to 1,327 s each on 16 vCPUs (AMD EPYC, Intel Xeon).", "HSE06 single point in our DFT code, 4 runs (165 atoms): 868 to 1,175 s each on 16 vCPUs (AMD EPYC, Intel Xeon)."]}